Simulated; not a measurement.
{"formula": "Ge2Ta2O7", "space_group": "Cmc2_1", "property": "piezoelectric response", "method": {"name": "r²SCAN, from the Berry phases and stresses of strained cells, the Born charges and the vibrations at Γ, at 0 K", "program": "dft", "known_error": "In our tests of r²SCAN on three crystals like wurtzite, d₃₃ was 2 to 20% from the measured one, and a soft crystal's coefficients, or those whose electrons' and atoms' parts largely cancel, can be much further off."}, "notes": ["The values leave out spin–orbit coupling.", "The remaining notes are on the crystal's structure and ground state.", "The gap in r²SCAN is typically 20 to 30% too narrow, by our tests."], "caution": "Some of these results are doubtful; see the notes after them.", "values": {"largest_longitudinal_e_C_per_m2": null, "largest_longitudinal_d_pC_per_N": null, "largest_shear_d_pC_per_N": null, "size_of_hydrostatic_d_pC_per_N": null, "largest_longitudinal_g_mV_m_per_N": null, "largest_thickness_coupling_k2_percent": null, "largest_shear_thickness_coupling_k2_percent": null, "largest_clamped_film_e31f_C_per_m2": null, "largest_harvesting_figure_GPa": null, "e_C_per_m2": null, "d_pC_per_N": null}, "structure": {"cell": {"a": 3.907, "b": 26.117, "c": 5.691}, "sites": [["Ge", "4a", 0, 0.0672, 0], ["Ge", "4a", 0, 0.2116, 0.3516], ["Ta", "4a", 0, 0.3374, 0.4053], ["Ta", "4a", 0, 0.4449, 0.9353], ["O", "4a", 0, 0.0577, 0.3508], ["O", "4a", 0, 0.1495, 0.9347], ["O", "4a", 0, 0.2768, 0.2201], ["O", "4a", 0, 0.2981, 0.6849], ["O", "4a", 0, 0.3863, 0.1219], ["O", "4a", 0, 0.4059, 0.603], ["O", "4a", 0, 0.494, 0.1676]], "relaxed_in": "r²SCAN", "starting_structure": "a calculated one from the Alexandria database"}, "ground_state": {"method": "r²SCAN", "program": "dft", "energy_above_hull_meV_per_atom": 160, "magnetic_order": "none"}, "notes_on_the_results": {"notes": ["No reliable coefficients were found. A vibration at Γ is imaginary, at 181i cm⁻¹, so in r²SCAN the crystal would distort, unless zero-point motion or heat holds it. The response to a strain is given only at a minimum. That vibration's kinetic energy is 58% Ge and 41% O. Moving the atoms along the vibration at 181i cm⁻¹ would lower the space group to P2_1."]}, "run_times": {"this_property": ["r²SCAN DFPT Γ-point phonons, permittivity and Born charges with their ground state (22 atoms, 80 k-points, further k-points of its own for the field's response): 8.9 min on 4 vCPUs (Intel Xeon 6975P-C)."]}}